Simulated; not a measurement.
{"formula": "C11H9ClN4O4", "space_group": "P-1", "property": "Bader charges", "method": {"name": "r²SCAN+rVV10, with Bader's analysis of the density", "program": "our DFT code", "known_error": "In our tests on over 100 crystals, our DFT code's and VASP's mean charges of an element differed by 0.01 e in the median, and by about 0.3 e at most, in perchlorates, where our DFT code's match a calculation with all the electrons."}, "notes": ["Sites are numbered by element in the order of the structure's list, and are given only where an element's atoms differ by 0.05 e or more.", "A Bader charge is not an oxidation state: in a salt it's usually smaller, and in an alloy it also counts how the atoms share the space.", "Our own script averages the atoms' charges, and gives any maximum of the density on a bond between two like atoms of a non-metal or metalloid to those atoms.", "The remaining notes are on the crystal's structure and ground state.", "In a crystal of molecules, the gap in r²SCAN+rVV10 was typically 35 to 45% narrower than by G₀W₀ in our tests."], "structure": {"cell": {"a": 6.537, "b": 7.133, "c": 13.365, "alpha": 79.19, "beta": 90.83, "gamma": 72.46}, "sites": [["C", "2i", 0.0249, 0.2837, 0.3587], ["C", "2i", 0.0854, 0.7464, 0.4409], ["C", "2i", 0.1299, 0.2107, 0.5363], ["C", "2i", 0.1597, 0.7527, 0.3342], ["C", "2i", 0.1873, 0.2255, 0.4365], ["C", "2i", 0.184, 0.1168, 0.0223], ["C", "2i", 0.1911, 0.6726, 0.6227], ["C", "2i", 0.2267, 0.1256, 0.9217], ["C", "2i", 0.243, 0.6879, 0.5222], ["C", "2i", 0.3175, 0.9417, 0.8922], ["C", "2i", 0.3303, 0.7644, 0.055], ["H", "2i", 0.1089, 0.2466, 0.0553], ["H", "2i", 0.1869, 0.267, 0.8678], ["H", "2i", 0.18, 0.9275, 0.1638], ["H", "2i", 0.3148, 0.626, 0.6847], ["H", "2i", 0.3531, 0.1963, 0.4186], ["H", "2i", 0.3568, 0.5915, 0.1984], ["H", "2i", 0.3473, 0.937, 0.813], ["H", "2i", 0.4101, 0.6525, 0.5052], ["H", "2i", 0.4632, 0.4658, 0.0967], ["O", "2i", 0.0583, 0.6172, 0.815], ["O", "2i", 0.0734, 0.9096, 0.2676], ["O", "2i", 0.2757, 0.2349, 0.2387], ["O", "2i", 0.306, 0.6007, 0.3216], ["N", "2i", 0.0854, 0.3015, 0.2541], ["N", "2i", 0.2326, 0.9384, 0.0873], ["N", "2i", 0.3707, 0.7662, 0.9562], ["N", "2i", 0.3833, 0.5936, 0.1217], ["Cl", "2i", 0.3364, 0.1468, 0.6314]], "relaxed_in": "r²SCAN+rVV10", "starting_structure": "a measured one from the Crystallography Open Database"}, "values": {"mean_charges_e": {"C": 0.46, "H": 0.27, "O": -0.88, "N": -0.91, "Cl": -0.23}, "charges_of_unlike_sites_e": {"C1": 0.25, "C2": 0.01, "C3": 0.07, "C4": 1.78, "C5": 0.07, "C6": 0.46, "C7": 0.03, "C8": 0.02, "C9": 0.0, "C10": 0.61, "C11": 1.7, "H1": 0.16, "H2": 0.13, "H3": 0.57, "H4": 0.13, "H5": 0.13, "H6": 0.54, "H7": 0.13, "H8": 0.09, "H9": 0.51, "O1": -0.51, "O2": -1.26, "O3": -0.49, "O4": -1.26, "N1": 0.36, "N2": -1.37, "N3": -1.29, "N4": -1.36}, "mean_basin_volumes_Å3": {"C": 8.9, "H": 4.6, "O": 16.4, "N": 13.1, "Cl": 28.8}}, "ground_state": {"method": "r²SCAN+rVV10", "program": "our DFT code", "energy_above_hull_meV_per_atom": 339, "magnetic_order": "none"}, "notes_on_the_results": {"notes": ["The remaining notes are on the crystal's structure and ground state.", "Its volume ends 8% smaller than in the measured structure from which it began. The calculation leaves out thermal and zero-point expansion."]}, "run_times": {"this_property": ["Our DFT code, r²SCAN+rVV10 single point with Bader charges (58 atoms, 80 k-points): 43 s on 16 vCPUs (AMD EPYC)."]}}